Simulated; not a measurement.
{"formula": "Rb3CaAs2O6", "space_group": "P-3m1", "property": "band gap", "method": {"name": "HSE06, without phonons or spin–orbit coupling", "program": "dft", "known_error": "In our tests HSE06 and r²SCAN disagreed on which magnets are half-metals, as on Co₂MnSi and Co₂FeSi, and we have no test of one spin's gap against measurement."}, "notes": ["HSE06 exaggerates a metal's splitting of the spins, and can make a half-metal of one that really has no such gap, or no moments.", "The calculation keeps the crystal's symmetry, so it could miss a gap that needs orbitals or charges to order, or atoms to pair.", "The remaining notes are on the crystal's structure and ground state.", "Without a U, r²SCAN can turn an insulating oxide or halide with moments into a metal.", "r²SCAN can give a metal moments that are too large, or that the real one lacks, and can choose the wrong order."], "caution": "The crystal's structure or ground state is in some doubt; see the notes after the results.", "structure": {"cell": {"a": 6.04, "c": 7.312}, "sites": [["Rb", "1a", 0, 0, 0], ["Rb", "2d", "1/3", "2/3", 0.3282], ["Ca", "1b", 0, 0, 0.5], ["As", "2d", "1/3", "2/3", 0.7835], ["O", "6i", 0.1814, 0.8186, 0.6898]], "relaxed_in": "r²SCAN", "starting_structure": "a calculated one from the Alexandria database"}, "values": {"band_gap_eV": 0.0, "gap_of_one_spin_eV": 5.08}, "ground_state": {"method": "r²SCAN", "program": "dft", "energy_above_hull_meV_per_atom": 64, "band_gap_eV": 0.0, "magnetic_order": "ferromagnetic", "kind_of_order_is_decided_in_this_method": false}, "notes_on_the_results": {"notes": ["It is a half-metal in HSE06: the majority spin has a gap of 5.08 eV, with the Fermi level about 0.7 eV above the gap's lower edge.", "In r²SCAN it is a half-metal too.", "The remaining notes are on the crystal's structure and ground state.", "The magnetic order is undecided, since a rougher run with opposed spins, which are slight within the atomic spheres, ended near or below parallel spins and wasn't followed up.", "The ground state's Fermi level lies about 0.4 eV below a gap of about 3.6 eV, with 1 hole between them for every 12 atoms."]}, "run_times": {"this_property": ["HSE06 single point with band energies (12 atoms, 100 k-points, bands at 8 k-points, spin-polarised): 1.8 min on 16 vCPUs (Intel Xeon)."]}}